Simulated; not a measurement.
{"formula": "Zr3CuS", "space_group": "Cmcm", "property": "relaxed structure and formation energy", "method": {"name": "r²SCAN", "program": "dft", "known_error": "On compounds other than oxides and halides in our tests, it missed measured formation enthalpies by 0.06 eV per atom and volumes by 1.6% on average. Its competing phases and elements may have used one too. Put on one zero, their energies agreed within 0.13 meV per atom in nine of ten, but about one magnetic run in fifty ended in another state."}, "notes": ["A learned potential took the relaxation's first steps, and DFT finished it. No distortion of lower symmetry was looked for, except any that an order of spins or orbitals brings, so the crystal may be unstable against one.", "The hull is built from a list of measured and predicted phases of these elements, in the same method. Most of those were relaxed by a learned potential and then loosely by DFT, which in a few left the potential's cell as it was.", "In our tests the cohesive energies of 22 transition metals missed by 0.4 eV per atom on average, and a compound carries its elements' errors in proportion.", "The states at the Fermi level are averaged over about 0.1 eV.", "A label such as Zr1 counts that element's sites, in the structure's order.", "Our list of phases has no other structure of this formula, so none was compared."], "values": {"formation_energy_eV_per_atom": -0.805, "energy_above_hull_meV_per_atom": 18, "cohesive_energy_eV_per_atom": 5.59, "band_gap_eV": 0.0, "states_at_fermi_level_per_eV_per_atom": 0.97, "unenhanced_sommerfeld_coefficient_mJ_per_K2_per_mol_of_atoms": 2.29, "density_g_per_cm3": 6.39, "volume_Å3_per_atom": 19.21, "magnetic_order": "none", "dimensions_of_bonding": 3, "is_polar": false, "nearest_neighbours_Å": {"Zr–S": 2.49, "Zr–Cu": 2.7}, "neighbours": {"Zr1": "2 S at 2.49 Å, 2 Cu at 2.70 Å and 12 Zr at 3.52 to 3.64 Å", "Zr2": "2 S at 2.52 Å, 3 Cu (2 at 2.75 and 1 at 3.21 Å) and 11 Zr at 3.27 to 3.64 Å", "Cu": "8 Zr (2 at 2.70, 4 at 2.75 and 2 at 3.21 Å)", "S": "6 Zr (2 at 2.49 and 4 at 2.52 Å) [SZr₆ octahedron]"}, "shortest_distances_of_other_pairs_Å": {"Cu–Cu": 3.59}, "lowest_mixture_of_other_formulas": [{"formula": "Zr6CuS2", "space_group": "Pnnm", "share_of_atoms": 0.709, "formation_energy_eV_per_atom": -0.885, "structure_is_by_analogy": true}, {"formula": "Zr7Cu10", "space_group": "Cmce", "share_of_atoms": 0.206, "formation_energy_eV_per_atom": -0.183, "structure_is_from": "the Materials Project"}, {"formula": "ZrS", "space_group": "P-6m2", "share_of_atoms": 0.085, "formation_energy_eV_per_atom": -1.859, "structure_is_by_analogy": true}], "energy_above_that_mixture_meV_per_atom": 18}, "structure": {"cell": {"a": 3.59, "b": 11.437, "c": 9.356}, "sites": [["Zr", "4c", 0, 0.0739, 0.25], ["Zr", "8f", 0, 0.3554, 0.0683], ["Cu", "4c", 0, 0.7498, 0.25], ["S", "4a", 0, 0, 0]], "relaxed_in": "r²SCAN", "before_relaxation": {"source": "a calculated one from the Open Quantum Materials Database", "space_group": "Cmcm", "cell": {"a": 3.583, "b": 11.51, "c": 9.372}, "sites": [["Zr", "4c", 0, 0.0716, 0.25], ["Zr", "8f", 0, 0.3542, 0.0674], ["Cu", "4c", 0, 0.7478, 0.25], ["S", "4a", 0, 0, 0]]}}, "notes_on_the_results": {"notes": ["The formation energy is relative to ω-Zr (lower in r²SCAN than its usual form), fcc Cu and orthorhombic S₈.", "The relaxed crystal is itself among the listed phases, one from OQMD.", "No lower state came from starting with parallel or opposed spins. The first, coarse run had moments, which died in the relaxation."]}, "run_times": {"relaxation_and_ground_state": ["The learned potential PET-MAD, first guess at the structure, which DFT may not use (10 atoms): 14 s on 4 vCPUs (AMD EPYC).", "r²SCAN single point, 12 runs (10 atoms): from 10 s (160 k-points, light settings) to 38 s (160 k-points, spin-polarised, light settings) on 4 vCPUs (AMD EPYC), summing to 4.8 min.", "r²SCAN single point, 6 runs (spin-polarised, light settings): from 10 s (10 atoms, 160 k-points) to 49 s (20 atoms, 96 k-points) on 16 vCPUs (AMD EPYC), summing to 2.7 min.", "r²SCAN relaxation, 2 runs (10 atoms, 192 k-points, spin-polarised, 7 steps): 32 to 57 s each on 16 vCPUs (AMD EPYC).", "r²SCAN single point with band energies (10 atoms, 288 k-points, bands at 217 k-points): 24 s on 16 vCPUs (AMD EPYC).", "Together these used 93 vCPU-minutes."]}}